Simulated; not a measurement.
{"formula": "EuRu4Sb12", "space_group": "Im-3", "property": "electric field gradients and quadrupole couplings", "method": {"name": "r²SCAN", "program": "dft", "known_error": "In our tests on 74 crystals, none a known magnet or with a U, 83 quadrupole couplings lay typically 10% from the measured ones, but small ones can be far off, and in four salts with nearly degenerate d orbitals Fe's Mössbauer splittings were mostly 1.6 to 3 times too large."}, "notes": ["The gradients are for atoms at rest. Vzz is the tensor's principal value of largest size. A coupling is the size of eQVzz/h, for the isotope's tabulated quadrupole moment Q (Stone, IAEA, INDC(NDS)-0833, 2021).", "Spin–orbit coupling is left out, which can move the gradients at and beside Eu and Sb. In our tests it moved some heavy elements' by next to nothing, and Bi's in Bi₂Se₃ by over half.", "The gradients are those of the magnetic state, whose order, uneven filling of the orbitals or slight distortion can give a site a gradient or an asymmetry that the structure's symmetry forbids. Where it makes a site's atoms differ, the largest is given. An NQR line leaves out the hyperfine field of that order, which would split it.", "The remaining notes are on the crystal's structure and ground state.", "r²SCAN puts Eu's filled 4f levels too high, which narrows the gap of a compound of divalent Eu or closes it, and its volume can be 5% too small.", "r²SCAN can choose the wrong magnetic order in a metal."], "caution": "Some of these results are doubtful; see the notes after them.", "structure": {"cell": {"a": 9.341}, "sites": [["Eu", "2a", 0, 0, 0], ["Ru", "8c", 0.25, 0.25, 0.25], ["Sb", "24g", 0, 0.1581, 0.3421]], "relaxed_in": "r²SCAN", "starting_structure": "a calculated one from the Materials Project"}, "values": {"sites": {"Eu": {"Vzz_1e21_V_per_m2": 0.0}, "Ru": {"Vzz_1e21_V_per_m2": 5.89, "asymmetry": 0.0, "isotope": "101Ru", "quadrupole_coupling_size_MHz": 65.6, "highest_NQR_line_MHz": 19.7}, "Sb": {"Vzz_1e21_V_per_m2": -18.4, "asymmetry": 0.45, "Vzz_axis": "along ⟨100⟩", "isotope": "121Sb", "quadrupole_coupling_size_MHz": 242, "highest_NQR_line_MHz": 70.1}}}, "ground_state": {"method": "r²SCAN", "program": "dft", "energy_above_hull_meV_per_atom": 0, "magnetic_order": "ferromagnetic", "kind_of_order_is_decided_in_this_method": false}, "notes_on_the_results": {"notes": ["By Löwdin's projections, Sb's p orbital along the axis of Vzz holds 1.17 electrons, and the two across it 1.04 each on average. These counts move charge from anions to cations, so they compare only between sites with like neighbours, and to about 0.03 electron. In our tests an imbalance of under 0.2 electron followed the gradient poorly.", "At Ru, a coarser mesh of k-points may change the gradient by up to a quarter, or by 0.04 × 10²¹ V/m² where it is small.", "The remaining notes are on the crystal's structure and ground state.", "The magnetic order is undecided, since the lowest states are too close to rank with confidence."]}, "run_times": {"this_property": ["r²SCAN single point with electric field gradients, 2 runs (17 atoms, spin-polarised): 48 s (6×6×6 k-mesh) and 73 s (8×8×8 k-mesh) on 16 vCPUs (AMD EPYC).", "r²SCAN single point (17 atoms, 6×6×6 k-mesh, spin-polarised): 46 s on 16 vCPUs (AMD EPYC).", "Together these used 45 vCPU-minutes."]}}